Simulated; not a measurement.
{"material": "amorphous Ag₂₀Te₅₆Se₂₄", "family": "selector and phase-change alloys", "design": {"base": "Te", "second": "Se", "second_percent": 24, "third": "Ag", "third_percent": 20, "fourth": null, "fourth_percent": 0}, "nominal_atomic_percent": {"Ag": 20.0, "Se": 24.0, "Te": 56.0}, "method": "One cell of this glass, which learned potentials quenched from the melt and DFT then relaxed. One cell's values scatter about the glass's. The melts were cooled under a load, which was chosen to bring six trial glasses near their measured densities. So fast a quench leaves more disorder than a real glass has, and the composition may really crystallise or unmix. VASP then calculated the cells in r²SCAN+rVV10 at one k-point, without spin. A cell counts as relaxed if no force is over 0.15 eV/Å. A learned potential proposes how the ions follow a strain or a field, and directions in which it slides are pinned. That can leave one cell's modulus a fifth too high. The moduli are Voigt's averages, an upper bound. Neighbours are counted within 0.4 Å of the sum of their covalent radii but not across four-membered rings, and their means are over the atoms. The mean bond length averages each kind of bond's median. The formation energy is from the elements' crystals and molecules, whose runs had their own cutoff and k-meshes, with no correction. The electrons' responses are plain r²SCAN's. The spectrum is of independent electrons on a finer mesh, with the empty bands raised by HSE06's shift. Tauc's line is fitted where α is 100,000 to 400,000 per cm. The index is at 1550 nm, from that spectrum alone. The index leaves out the defects' absorption, below the Tauc gap or under 0.25 eV in r²SCAN. A nearly gapless cell's index can be a fifth from the others'.", "check_against_measurements": {"summary": "Against measurements on chalcogenide films and glasses, this method's mean error, and its root-mean-square error in a change, were: density 3% low and 4% (32 cases, and 1 with no value); Young's modulus 14% low and 20% (32 cases); index 7% high and 11% (18 cases); dielectric constant κ 4% high and 24% (8 cases, and 2 with no value); Tauc gap 22% low and 29% (27 cases). Over amorphous materials of all sorts, they were 1% high and 2% for 50 bond lengths, and 1% high and 13% for 53 coordination numbers. Between like materials the Tauc gap did no better than predicting no change. There were too few cases to judge dielectric constant κ. No formation energy or thermal conductivity was compared.", "properties": {"density": {"bar": "met", "least_change_taken_as_resolved": "10%"}, "Young's modulus": {"bar": "missed, with an error in a change of 20%, against a bar of 13% and 44% for predicting no change", "least_change_taken_as_resolved": "22%"}, "refractive index": {"bar": "missed, with an error in a change of 11%, against a bar of 3.5% and 22% for predicting no change", "least_change_taken_as_resolved": "13%"}, "mean bond length": {"bar": "missed, with an error in a change of 2.7% among films, against a bar of 2% and 22% for predicting no change", "least_change_taken_as_resolved": "4%"}, "mean coordination number": {"bar": "missed, with an error in a change of 13% (15% among films), against a bar of 10% and 69% for predicting no change", "least_change_taken_as_resolved": "17%"}}, "failed": {"Tauc gap, between like materials": "an error in a change of 29%, against a bar of 9% and 24% for predicting no change"}}, "atoms_in_the_cell": {"Ag": 20, "Se": 24, "Te": 56}, "density_g_per_cm3": 6.268, "youngs_modulus_gpa": 23.772, "mean_coordination": 3.36, "mean_bond_length_angstrom": 2.794, "formation_energy_ev_per_atom": 0.052, "bulk_modulus_gpa": 25.138, "shear_modulus_gpa": 8.854, "failures": [], "structure_from_the_learned_potential": {"cubic_cell_side_angstrom": 14.233, "positions_angstrom": {"Ag": [[4.575, 1.711, 11.667], [6.676, 8.639, 1.828], [12.587, 7.351, 12.421], [11.2, 12.672, 8.283], [8.195, 13.862, 13.475], [1.839, 14.137, 6.986], [7.28, 7.868, 6.298], [3.159, 13.627, 12.761], [4.276, 4.484, 11.024], [10.737, 9.43, 2.443], [1.943, 11.37, 5.761], [5.902, 5.749, 13.102], [11.008, 5.124, 1.613], [4.242, 7.287, 11.334], [7.514, 4.434, 9.348], [8.453, 4.706, 13.912], [12.668, 11.46, 13.492], [11.385, 10.045, 7.081], [14.15, 8.148, 9.04], [9.794, 3.008, 10.747]], "Se": [[9.29, 0.048, 5.242], [12.953, 13.901, 6.733], [11.023, 9.031, 10.979], [6.175, 10.545, 5.247], [2.41, 7.351, 3.317], [5.71, 13.546, 12.007], [10.217, 5.239, 11.946], [8.36, 5.281, 7.146], [5.228, 6.865, 7.441], [9.298, 11.703, 2.249], [3.413, 8.281, 6.981], [9.243, 2.038, 14.089], [10.281, 10.459, 12.694], [7.239, 13.9, 4.254], [7.297, 4.824, 2.114], [4.894, 8.245, 13.988], [10.641, 7.647, 0.578], [11.268, 3.163, 5.484], [0.92, 13.867, 11.406], [4.73, 11.697, 6.728], [0.911, 11.888, 8.131], [5.103, 10.314, 12.851], [0.624, 10.045, 3.858], [13.249, 5.957, 10.032]], "Te": [[4.524, 14.216, 5.805], [1.925, 5.9, 11.932], [10.954, 5.661, 8.837], [6.881, 9.84, 10.35], [3.999, 3.651, 8.335], [8.543, 8.254, 3.89], [0.523, 4.36, 1.453], [4.668, 4.679, 5.508], [4.63, 10.039, 3.251], [1.376, 4.922, 8.686], [14.07, 0.461, 0.272], [9.448, 12.652, 11.213], [2.604, 8.567, 9.426], [2.073, 6.71, 0.6], [2.688, 11.238, 0.047], [3.043, 1.207, 9.301], [11.237, 13.046, 1.059], [13.196, 1.899, 2.506], [12.311, 13.309, 3.767], [6.922, 7.053, 10.699], [2.647, 11.307, 9.903], [7.391, 11.348, 0.47], [12.327, 4.673, 13.419], [2.615, 3.151, 13.243], [12.211, 13.367, 11.189], [5.089, 12.495, 1.997], [12.684, 2.112, 7.402], [11.278, 7.186, 6.416], [13.852, 8.391, 0.519], [10.276, 2.27, 2.178], [13.284, 5.908, 3.172], [12.364, 10.513, 4.41], [3.579, 2.504, 4.092], [8.686, 9.256, 8.245], [6.836, 3.418, 11.72], [0.516, 5.073, 5.942], [9.0, 11.674, 6.843], [0.599, 12.165, 1.859], [12.107, 1.914, 12.08], [6.07, 1.368, 0.651], [1.146, 2.18, 5.437], [4.815, 6.505, 3.286], [5.927, 12.917, 9.518], [0.674, 9.981, 12.671], [2.559, 13.298, 3.766], [12.767, 10.433, 9.524], [8.795, 2.801, 6.106], [6.925, 0.973, 8.353], [8.238, 7.618, 13.962], [3.206, 1.01, 0.826], [0.474, 2.028, 10.481], [9.542, 0.798, 9.25], [7.038, 2.164, 3.178], [13.964, 7.824, 6.298], [9.199, 5.573, 3.654], [4.282, 4.687, 0.878]]}}, "structure_relaxed_by_dft": {"cubic_cell_side_angstrom": 14.369, "positions_angstrom": {"Ag": [[4.689, 1.639, 11.949], [6.937, 8.795, 1.889], [12.852, 7.177, 12.319], [11.188, 12.585, 8.647], [8.271, 14.075, 13.554], [1.988, 0.005, 7.092], [7.212, 8.023, 6.446], [3.2, 13.579, 12.942], [4.26, 4.479, 11.17], [10.777, 9.529, 2.784], [1.907, 11.679, 5.739], [5.83, 5.787, 13.279], [10.97, 5.046, 1.849], [4.305, 7.329, 11.258], [7.538, 4.564, 9.531], [8.481, 4.853, 14.132], [12.748, 11.475, 13.483], [11.436, 10.071, 7.104], [14.364, 8.09, 9.244], [9.81, 3.07, 11.054]], "Se": [[9.353, 14.334, 5.362], [12.552, 13.886, 6.769], [11.123, 8.998, 11.039], [6.347, 10.803, 5.322], [2.276, 7.611, 3.214], [5.804, 13.605, 12.142], [10.26, 5.264, 12.273], [8.353, 5.219, 7.231], [5.19, 6.914, 7.481], [9.471, 11.779, 2.184], [3.464, 8.432, 6.998], [9.252, 2.123, 14.31], [10.334, 10.52, 12.658], [7.355, 14.132, 4.261], [7.235, 4.984, 2.03], [5.173, 8.148, 14.36], [10.802, 7.617, 1.016], [11.389, 3.165, 5.528], [0.963, 14.051, 11.562], [4.869, 11.925, 6.783], [0.826, 12.188, 8.05], [5.001, 9.927, 12.847], [0.641, 10.202, 3.8], [13.275, 5.869, 10.017]], "Te": [[4.596, 0.052, 5.82], [1.965, 6.02, 11.965], [11.019, 5.705, 8.757], [6.907, 9.915, 10.413], [4.056, 3.619, 8.504], [8.546, 8.331, 4.094], [0.459, 4.545, 1.426], [4.572, 4.774, 5.482], [4.891, 10.143, 3.266], [1.448, 4.773, 8.635], [13.941, 0.617, 0.133], [9.562, 12.941, 11.252], [2.657, 8.809, 9.427], [2.011, 6.927, 0.404], [2.841, 11.116, 14.337], [3.178, 1.126, 9.509], [11.508, 13.14, 0.959], [13.305, 2.074, 2.445], [12.366, 13.455, 3.765], [7.026, 7.14, 10.878], [2.64, 11.563, 9.759], [7.651, 11.509, 0.38], [12.333, 4.708, 13.759], [2.691, 3.168, 13.363], [12.392, 13.546, 11.302], [5.327, 12.537, 1.891], [12.859, 1.97, 7.364], [11.502, 7.32, 6.393], [13.849, 8.628, 0.086], [10.259, 2.231, 2.294], [13.336, 6.016, 3.199], [12.454, 10.744, 4.544], [3.642, 2.533, 4.016], [8.752, 9.293, 8.374], [6.87, 3.539, 11.919], [0.572, 5.024, 5.895], [9.097, 11.696, 6.987], [0.785, 12.035, 1.935], [12.29, 1.924, 12.28], [6.187, 1.364, 0.706], [1.18, 2.094, 5.41], [4.618, 6.669, 3.381], [6.131, 13.121, 9.596], [0.754, 10.261, 12.564], [2.822, 13.363, 3.67], [12.823, 10.37, 9.58], [8.964, 2.812, 6.286], [6.982, 1.218, 8.712], [8.552, 7.756, 14.284], [3.346, 0.992, 0.787], [0.627, 2.052, 10.459], [9.701, 0.991, 9.388], [7.136, 2.268, 3.309], [14.224, 7.82, 6.413], [9.028, 5.592, 3.751], [4.102, 4.758, 0.965]]}}, "run_times": ["melt and quench on the learned potential PET-MAD-S 1.6 (with VASP's single points, to correct its pressure), 6 runs (100 atoms): 4,748 to 7,315 s each on 4 vCPUs (AMD EPYC, Intel Xeon).", "r²SCAN+rVV10 relaxation in VASP, 6 runs (100 atoms): 858 to 6,053 s each on 16 vCPUs (AMD EPYC).", "a step, with no result, 4 runs: 69 to 160 s each on 16 vCPUs (AMD EPYC, Intel Xeon).", "r²SCAN+rVV10 elastic constants in VASP, 5 runs (100 atoms): 1,013 to 1,790 s each on 16 vCPUs (AMD EPYC, Intel Xeon).", "HSE06 levels in VASP, 4 runs (100 atoms): 246 to 491 s each on 16 vCPUs (AMD EPYC, Intel Xeon).", "r²SCAN optical spectrum in VASP, 4 runs (100 atoms): 452 to 1,497 s each on 16 vCPUs (AMD EPYC, Intel Xeon).", "r²SCAN+rVV10 elastic constants in VASP, with no result: 435 s on 16 vCPUs (AMD EPYC)."]}